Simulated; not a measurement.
{"formula": "Rb3As", "space_group": "P6_3/mmc", "property": "electronic permittivity and Born charges", "method": {"name": "HSE06 perturbation theory, with the ions held, on the structure from r²SCAN+rVV10", "program": "dft", "known_error": "In our tests of HSE06 on 19 crystals without moments, the electronic permittivity was typically 2% from the measured one, and at worst 35% too low."}, "notes": ["The indices and the reflectance, at normal incidence, hold well below the gap and above the vibrations, and the polarisability is by Clausius and Mossotti's relation. A single permittivity is a mean over directions, and the single index and the reflectance follow from the mean electronic permittivity. The principal indices are listed lowest first, and the birefringence is their spread.", "Tensors have x along a and y in the plane of a and b, and a Born tensor is that of the atom at its site's listed position, with a row for each direction of the field. An element's sites are numbered in the structure's order.", "The structure's stability wasn't tested in HSE06."], "caution": "Some of these results are doubtful; see the notes after them.", "values": {"electronic_permittivity": 6.34, "refractive_index": 2.52, "principal_refractive_indices": [2.448, 2.448, 2.652], "birefringence": 0.204, "reflectance_below_the_gap": 0.186, "electronic_polarisability_Å3_per_formula_unit": 25.5, "electronic_permittivity_tensor": [[5.99, 0, 0], [0, 5.99, 0], [0, 0, 7.03]], "born_charges_e": [{"site": "Rb1", "mean": 0.92, "tensor": [[0.92, 0, 0], [0, 0.92, 0], [0, 0, 0.91]]}, {"site": "Rb2", "mean": 0.86, "tensor": [[0.81, 0, 0], [0, 0.81, 0], [0, 0, 0.96]]}, {"site": "As", "mean": -2.64, "tensor": [[-2.55, 0, 0], [0, -2.55, 0], [0, 0, -2.83]]}]}, "structure": {"cell": {"a": 6.023, "c": 10.624}, "sites": [["Rb", "2b", 0, 0, 0.25], ["Rb", "4f", "1/3", "2/3", 0.5818], ["As", "2c", "1/3", "2/3", 0.25]], "relaxed_in": "r²SCAN+rVV10", "starting_structure": "a calculated one from the Materials Project"}, "ground_state": {"method": "r²SCAN+rVV10", "program": "dft", "energy_above_hull_meV_per_atom": 0, "magnetic_order": "none"}, "notes_on_the_results": {"notes": ["The DFT code puts the error of ε∞ from its k-points at 0.14, or 2.2% of its mean, which is within the 5% that we allow.", "Where the gap without exact exchange is narrow or closed, as it is here, HSE06's electronic permittivity can be far off.", "The remaining notes are on the crystal's structure and ground state.", "In r²SCAN+rVV10, a gap as narrow as this crystal's is often half the real one, or less."]}, "run_times": {"this_property": ["HSE06 single point (8 atoms, 32 k-points): 13 s on 16 vCPUs (AMD EPYC).", "HSE06 DFPT permittivity and Born charges with their ground state (8 atoms, 32 k-points, 600-point non-uniform k-mesh for the field's response in a reduced basis, 18-point k-mesh for the exact exchange in that response): 16 min on 32 vCPUs (AMD EPYC).", "Together these used 8.4 vCPU-hours."]}}